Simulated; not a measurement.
{"material": "amorphous Mg₀.₈Al₀.₂O₁.₁ on Ge", "family": "amorphous insulators on silicon, germanium and other cubic channels", "design": {"channel": "Ge", "host": "Mg", "guest": "Al", "share": 0.2, "nitrogen": 0}, "what": "band alignment of amorphous Mg₀.₈Al₀.₂O₁.₁ and Ge(001), as the mean of 10 stacks", "method": "A stack is periodic, with two abrupt interfaces on Ge(001), and has no native oxide, interlayer, hydrogen or fixed charge. The insulator has just enough extra anions to take the electrons of the faces' cut bonds. The insulator was melted and quenched between the faces by the learned potential PET-MAD, with every mass set to 25 u, under restraints that keep the channel whole, its back bonds free of anions, the anions apart and the film unpolarised. Then r²SCAN relaxed it for up to about eight steps at one k-point, with the channel's inner planes held, and lined up the two sides by the potentials at their atoms. The insulator's edges are medians over 6 cells of the glass alone, which PET-MAD quenched and r²SCAN relaxed. They are from PBE0 with 1/ε∞ of exact exchange, in one snapshot of PET-MAD's zero-point and 300 K vibrations. The channel's edges are HSE06's at r²SCAN's lattice, with the valence edge raised as spin–orbit coupling raises r²SCAN's. The code is our DFT code, but for the channel's lattice and spin–orbit shift and the glass's ε∞, which are VASP's. The optical permittivity is from r²SCAN in VASP.", "check_against_measurements": {"summary": "This method failed its check, against internal photoemission from one group on 12 channels and photoemission from seven groups on silicon. Between channels, a change in the insulator's conduction edge over the channel's valence edge was 0.68 eV off (root mean square), where 0.5 was allowed and predicting no change gives 0.70. A change of insulator was 0.69 eV off for electrons, against 0.64, and 0.87 for holes, against 0.92. Without silica, both were about twice as far off as predicting no change. Against internal photoemission, the conduction edges of insulators other than silica lay 0.5 eV too low on silicon, on average, and 0.5 eV too high on germanium. Barriers for holes were 0.7 eV too high on average, and Al₂O₃'s and HfO₂'s on silicon 0.9 to 2.3 eV too high. Nine of the alloy channels weren't compared, SiGe among them. The channel's gap, which the barrier for electrons subtracts, is unchecked, as are the density, the permittivity and the bonds.", "properties": {}}, "caveats": ["The potential feels no long-range field, and it sets where the ions near the interface end up, and so the interface's dipole. Melting eight pairs again in r²SCAN moved their mean barriers by up to 0.7 eV, and the standard errors leave that out.", "A stack has a gap if r²SCAN gives it over 0.3 eV at its one k-point. The others are averaged in, and the mean is unsound if they are the majority.", "By our own rule, a cell is partly crystallised if its cations' strongest Bragg peak is over half a perfect crystal's. Glassy ones have 0.15 to 0.4 of it, and some lie between.", "The hybrid's gaps of these glasses can miss those of real films by about 2 eV either way. Silica's is 9.9 eV against a measured 8.9 (Afanas'ev and Stesmans, 2000)."], "percent_of_stacks_with_a_gap": 80.0, "channel_gap_ev": 0.618, "values": {"electron_barrier_ev": 2.696, "hole_barrier_ev": 2.753, "insulator_gap_ev": 6.067, "density_g_cm3": 2.866, "optical_permittivity": 2.799}, "standard_errors_of_sampling": {"electron_barrier_ev": 0.13, "hole_barrier_ev": 0.127, "insulator_gap_ev": 0.128, "density_g_cm3": 0.036, "optical_permittivity": 0.017}, "standard_deviation_between_stacks_ev": 0.342, "with_the_glass_edges_from": {"r2scan": {"electron_barrier_ev": 1.968, "hole_barrier_ev": 0.919}, "hse06": {"electron_barrier_ev": 2.135, "hole_barrier_ev": 1.746}, "dielectric_dependent_pbe0_at_rest": {"electron_barrier_ev": 2.78, "hole_barrier_ev": 2.849}}, "partly_crystallised_but_counted_with_the_rest": {"stacks": "0 of 10", "cells_of_the_glass": "0 of 6"}, "definitions": "The barrier for holes is the channel's valence edge less the insulator's, and that for electrons is the insulator's conduction edge less the channel's. By our own rule, the glass's valence edge passes over one filled level for every 20 anions, which in oxides usually puts it 0.2 to 0.7 eV under the highest, and with nitrogen can put it further. Its conduction edge passes over up to as many empty levels that are spread over fewer than ten atoms.", "run_times": ["r²SCAN and HSE06 on the channel's crystal in our DFT code (8 atoms): 44 s on 16 vCPUs (Intel Xeon).", "melt, quench and vibrations of the glass with PET-MAD, 6 runs (126 atoms): 2,616 to 4,400 s each on 4 vCPUs (AMD EPYC).", "r²SCAN relaxation of the glass in our DFT code, 6 runs (126 atoms): 61 to 354 s each on 16 vCPUs (AMD EPYC, Intel Xeon).", "levels of the glass in our DFT code, once with HSE06 and twice with dielectric-dependent PBE0, 6 runs (126 atoms): 252 to 393 s each on 16 vCPUs (AMD EPYC, Intel Xeon).", "melt and quench of the insulator on the channel with PET-MAD, 10 runs (272 atoms): 838 to 3,652 s each on 16 vCPUs (AMD EPYC, Intel Xeon).", "r²SCAN relaxation of the stack in our DFT code, 10 runs (272 atoms): 237 to 518 s each on 16 vCPUs (AMD EPYC, Intel Xeon)."]}